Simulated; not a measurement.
{"formula": "La2Co2Ga", "space_group": "Immm", "property": "magnetic ordering temperature, exchange couplings and magnons", "method": {"name": "r²SCAN linear response, with a classical Monte Carlo", "program": "The DFT code and UppASD 6.0.2"}, "notes": ["The spins are turned slightly, with all the electrons free to relax, and the energy is mapped on E = −Σ J e·e over pairs of unit vectors, so a positive J favours parallel spins.", "The model leaves out anisotropy, which can hold a collinear order against a small gain.", "The Curie–Weiss temperature is much rougher than an ordering temperature, and can have the wrong sign where couplings compete.", "A coupling's neighbours are the number of such pairs that an atom of its first site has, on average.", "The remaining notes are on the crystal's structure and ground state.", "r²SCAN puts the magnetic metals Cr, Fe and Co too low in energy beside many of their compounds, so one that has been made can seem unstable, most of all where that element is among its competing phases.", "r²SCAN can give a metal moments that are too large, or that the real one lacks, and can choose the wrong order."], "caution": "Some of these results are doubtful; see the notes after them.", "values": {"neel_temperature_K": null, "mean_field_temperature_K": null, "curie_weiss_temperature_K": -345, "model_keeps_the_order": false, "magnon_bandwidth_meV": null, "mean_spins_with_what_they_induce_μB": {"Co": 0.75}, "chief_couplings": [{"pair": "Co–Co", "distance_Å": 2.61, "neighbours": 1, "spins": "opposed", "J_meV": -60.1}, {"pair": "Co–Co", "distance_Å": 3.17, "neighbours": 1, "spins": "parallel", "J_meV": -7.2}, {"pair": "Co–Co", "distance_Å": 4.21, "neighbours": 2, "spins": "opposed", "J_meV": -17.8}, {"pair": "Co–Co", "distance_Å": 4.8, "neighbours": 2, "spins": "opposed", "J_meV": -1.6}, {"pair": "Co–Co", "distance_Å": 4.8, "neighbours": 2, "spins": "parallel", "J_meV": -1.1}, {"pair": "Co–Co", "distance_Å": 4.95, "neighbours": 1, "spins": "parallel", "J_meV": 2.8}, {"pair": "Co–Co", "distance_Å": 4.95, "neighbours": 1, "spins": "parallel", "J_meV": 1.6}, {"pair": "Co–Co", "distance_Å": 5.27, "neighbours": 2, "spins": "opposed", "J_meV": -5.6}]}, "structure": {"cell": {"a": 4.21, "b": 5.775, "c": 8.6}, "sites": [["La", "4i", 0, 0, 0.3082], ["Co", "4g", 0, 0.2259, 0], ["Ga", "2b", 0, 0.5, 0.5]], "relaxed_in": "r²SCAN", "starting_structure": "a guess, made by putting other elements into another crystal's structure, and relaxing or resizing it with learned potentials"}, "ground_state": {"method": "r²SCAN", "program": "dft", "energy_above_hull_meV_per_atom": 148, "magnetic_order": "antiferromagnetic"}, "notes_on_the_results": {"notes": ["The state that began with all its spins parallel has lost its moments, and lies 48 meV per spin above this order in r²SCAN, which is far less than parallel spins do in the model. So its spins don't follow the model, and none of these values can be relied on.", "In this calculation it is a metal.", "All of one atom's couplings add up to: Co +125 meV. In such a sum each counts as positive where it favours this order. The model fades them out between 12 and 24 Å, and each sum is of the faded ones, though the chief couplings are given whole. Pairs that the crystal's symmetry relates have different couplings in this order, which no Heisenberg model on a rigid lattice would give. One cause may be that the order strains the cell, so that the pairs' lengths differ from those listed by up to 0.05 Å. The couplings are therefore averaged for all but the magnons, and then add up to: Co +121 meV. In the model, parallel spins lie 105 meV per spin above this order, with the structure held.", "Cooled in UppASD, the model ends in a spiral or canted state, 0.47 meV per spin below this order. That gain is 0.8% of the cooled state's energy. In that state the Co–Co pairs at 8.17 Å that are opposed in this order have a mean cosine of 0.00, and the Co–Co pairs at 8.17 Å that are parallel in this order have a mean cosine of 0.00.", "In a classical Monte Carlo (UppASD) the cooled state orders at 223 K, against 472 K in mean field. Since that state isn't the collinear order that was calculated, neither of its temperatures is given as a value. Couplings from small turns may not hold so far from the calculated order, so they suggest only that turning some spins would lower it. In one direction its order has next to no stiffness, since its layers or chains are hardly coupled or since couplings cancel, and a lone layer or chain of such spins never quite orders. So the Monte Carlo's figure is only an estimate: the temperature at which the order spreads across the finite sample that was simulated, or across one of its layers. Whether and where the real crystal orders would depend on its anisotropy and on quantum fluctuations, which are left out.", "The response is on a k-mesh of 486 points, with a smearing of 0.1 eV.", "A metal's distant couplings converge slowly. In our test on 142 metals of up to 16 atoms, by the force theorem, a k-mesh 1.5 times as fine, with the couplings faded out by 36 Å, changed the mean-field temperature by a median 1%. It changed those stiffnesses and magnon speeds that we would give as values by a median 3%, and one in ten by over 14%, and it reversed the order's stability against small turns in 9 of the metals.", "The remaining notes are on the crystal's structure and ground state.", "Another structure of this formula, one from Alexandria in space group C2/c, lies 30 meV per atom below the crystal.", "In its magnetic order, a distortion strains the crystal by up to 0.5% and shifts atoms by up to 0.01 Å, which is averaged out in the structure that is given."]}, "run_times": {"this_property": ["r²SCAN single point (10 atoms, 100 k-points, spin-polarised, light settings): 18 s on 4 vCPUs (AMD EPYC).", "r²SCAN single point with exchange couplings (10 atoms, 486 k-points, spin-polarised): 7.1 min on 16 vCPUs (Intel Xeon).", "UppASD, classical Heisenberg Monte Carlo temperature scan with the model's ground state and spin waves (4 spins and 2,194 couplings per cell, supercells of some thousands of spins): 13 min on 2 vCPUs (Intel Xeon).", "Together these used 2.3 vCPU-hours."]}}